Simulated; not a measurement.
{"formula": "Sr2GeO4", "space_group": "P2_1/c", "property": "quasiparticle band gap", "method": {"name": "G₀W₀ from r²SCAN, without phonons or spin–orbit coupling, but for the values that name the coupling", "program": "dft", "known_error": "In our tests on 25 oxides such as SnO₂, CaO and LaAlO₃, G₀W₀ from r²SCAN missed 12 measured band gaps by 0.4 eV on average, either way, and lay 0.3 above 13 edges of absorption."}, "notes": ["For the gap with spin–orbit coupling, each band edge is moved as the coupling moves it in r²SCAN.", "Excitons absorb light below this gap: by some tens of meV in a covalent semiconductor, by up to several tenths of an eV in an oxide, and by 1 to 4 eV where molecular ions or separate groups, such as NO₂⁻ or VO₄³⁻, hold them.", "The DFT code gives the quasiparticle levels, and our own scripts extrapolate them in plane waves and k-points and interpolate them onto a denser mesh of k-points.", "Coordinates of k are in the reciprocal axes of the conventional cell."], "caution": "Some of these results are doubtful; see the notes after them.", "structure": {"cell": {"a": 5.843, "b": 7.218, "c": 11.095, "beta": 116.92}, "sites": [["Sr", "4e", 0.0193, 0.0028, 0.3002], ["Sr", "4e", 0.2994, 0.6535, 0.571], ["Ge", "4e", 0.347, 0.217, 0.5821], ["O", "4e", 0.1437, 0.1693, 0.1379], ["O", "4e", 0.2653, 0.1709, 0.9253], ["O", "4e", 0.2754, 0.5176, 0.061], ["O", "4e", 0.3268, 0.7472, 0.3081]], "relaxed_in": "r²SCAN", "starting_structure": "a calculated one from the Materials Project"}, "values": {"band_gap_eV": 6.5, "gap_type": "direct, or nearly so", "valence_top_at": "Γ", "conduction_bottom_at": "Γ", "least_direct_gap_eV": 6.5, "numerical_error_eV": 0.08, "quasiparticle_weight_at_valence_top": 0.78, "quasiparticle_weight_at_conduction_bottom": 0.85, "gap_between_the_same_states_in_r²SCAN_eV": 4.5, "gap_between_the_same_states_with_bare_exchange_eV": 14.1, "band_gap_with_spin_orbit_eV": 6.5, "least_direct_gap_with_spin_orbit_eV": 6.5}, "ground_state": {"method": "r²SCAN", "program": "dft", "energy_above_hull_meV_per_atom": 0, "band_gap_eV": 4.5, "magnetic_order": "none"}, "notes_on_the_results": {"notes": ["Other k-points, in another valley or along a flat band, lie so near an edge in energy that whether the gap is direct is too close to tell. Taken at face value, the valence band is about as high at the zone-boundary point k = (0, 0, 0.5) as at Γ.", "On 16 k-points, with the screening and the empty bands cut off at 100 eV, G₀W₀'s gap is an unconverged 6.05 eV. Extrapolating the mesh, from 6 and 16 points, changes that by −0.01 eV. Extrapolating the basis, by runs with harder PAW files and cutoffs of up to 260 eV on a coarser mesh, and by a remainder that is fitted to higher cutoffs in small cells, changes it by +0.45 eV. The numerical error is about ±0.08 eV, mostly from the basis.", "Spin–orbit coupling changes r²SCAN's gap by under 0.02 eV."]}, "run_times": {"this_property": ["G₀W₀@r²SCAN quasiparticle energies with their ground state, 3 runs (28 atoms): from 18 s (6 k-points, 1,064 bands, 100 eV screening cutoff) to 61 s (16 k-points, 1,064 bands, 100 eV screening cutoff) on 16 vCPUs (AMD EPYC), summing to 2.0 min.", "G₀W₀@r²SCAN quasiparticle energies with their ground state, 2 runs (28 atoms, 2 k-points): 25 s (1,064 bands, 100 eV screening cutoff) and 74 s (1,136 bands, 105 eV screening cutoff) on 4 vCPUs (AMD EPYC).", "G₀W₀@r²SCAN quasiparticle energies with their ground state (28 atoms, 2 k-points, 4,089 bands, 260 eV screening cutoff): 1.8 min on 60 vCPUs (Intel Xeon).", "r²SCAN single point with band energies (28 atoms, 24 k-points, bands at 4 k-points): 21 s on 4 vCPUs (AMD EPYC).", "r²SCAN+SOC single point with band energies (28 atoms, 24 k-points, with a search for the band edges over many further k-points): 27 s on 16 vCPUs (AMD EPYC).", "Together these used 2.6 vCPU-hours."]}}